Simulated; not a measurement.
{"formula": "Cr2O3", "space_group": "R-3c", "property": "the elastic constants, and the bulk, shear and Young's moduli", "method": {"name": "small strains, starting from the crystal as relaxed in BLYP", "program": "our DFT code", "run_in": "BLYP", "as_run": ["Our DFT code strained the relaxed crystal, in BLYP."], "in_general": "The cell is strained slightly along each independent direction, its atoms are relaxed, and the elastic constants are read from the stresses, in the ground state's own method and magnetic order. The moduli are Hill's means for a dense polycrystal at 0 K. They say how a perfect crystal gives at first, and nothing of when it yields or breaks. Our DFT code, VASP or ABINIT gives the forces and stresses, and our own scripts fit the constants to them. Outside our DFT code they also relax the atoms, and they correct VASP's stress for its cutoff."}, "notes": ["Our DFT code strained the relaxed crystal, in BLYP."], "structure": {"cell": {"a": 5.002, "c": 13.911}, "sites": [["Cr", "12c", 0, 0, 0.1538], ["O", "18e", 0.3099, 0, 0.25]], "relaxed_in": "BLYP", "starting_structure": "a measured one from the Crystallography Open Database"}, "values": {"bulk_modulus_in_GPa": 196, "shear_modulus_in_GPa": 101, "Young's_modulus_in_GPa": 259}, "notes_on_the_results": {"notes": ["Elastic constants in GPa (atoms relaxed under strains of about 1%, x along a and y in the plane of a and b): C₁₁ = 307, C₁₂ = 119, C₁₃ = 152, C₃₃ = 310, C₄₄ = 134, C₁₄ = −22.4.", "A polycrystal, by Hill's mean: bulk modulus 196 GPa, shear modulus 101 GPa, Young's modulus 259 GPa, Poisson's ratio 0.28."]}, "run_times": {"this_calculation": ["Our DFT code, BLYP relaxation in a fixed cell for the elastic constants, 4 runs (10 atoms, 6×6×6 k-mesh, spin-polarised): from 26 s (5 steps) to 71 s (4 steps) on 16 vCPUs (Intel Xeon), summing to 3.1 min.", "Our DFT code, BLYP relaxation in a fixed cell for the elastic constants (10 atoms, 6×6×6 k-mesh, spin-polarised, 1 step): 17 s on 4 vCPUs (Intel Xeon).", "Together these used 51 vCPU-minutes."]}}